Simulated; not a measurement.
{"property": "hyperfine couplings of a paramagnetic defect, as ESR and ENDOR would see them", "host": "Hf₀.₅Zr₀.₅O₂ in hafnia's polar orthorhombic form, with Hf and Zr in alternate (001) planes", "formula": "HfZrO4", "defect": "C on a site of O next to N on a site of O", "symbol": "C_O–N_O", "charge": 0, "spin_S": "1/2", "lies_on": "site 3 of O's 4 kinds (2 Hf and 2 Zr at a mean 2.19 Å in the crystal) and site 4 of O's 4 kinds (2 Hf and 2 Zr at a mean 2.19 Å in the crystal)", "method": "Every coupling is calculated by DFT, and not measured, in the plane-wave PAW program VASP 6.6.1 (a patched build), with the tensors as in Szász, Hornos, Marsman and Gali (Phys. Rev. B 88, 075202). Each is under its method's name: the screened hybrid HSE06; DD-PBE0, an unscreened hybrid with a share of 1/ε∞ = 0.205 of exact exchange (with ε∞ from r²SCAN in our DFT code); the meta-GGA r²SCAN; or the GGA PBEsol. With less exact exchange a trapped carrier tends to spread further. The cell has 144 sites, on r²SCAN's lattice from our DFT code, with the Γ point alone, a cutoff of 400 eV and the PAW files C, Hf_sv, N, O and Zr_sv_GW. The starting structure and the spin came from an earlier search over sites, shapes and spins, in r²SCAN and HSE06 in our DFT code. HSE06 relaxed it at that spin, aiming at forces under 0.05 eV/Å. Each method was then made self-consistent at that one structure and spin, from HSE06's orbitals. The contact term includes VASP's perturbative term for the core's polarisation at C, N and O, which VASP finds with a GGA's potential in every method. It leaves out the frozen core's polarisation at Hf and Zr. No quadrupole coupling is given for Hf, as the field gradient there depends too much on the PAW file or on spin–orbit coupling. The calculation is scalar-relativistic, with no spin–orbit coupling, and so has no g shift and no orbital term. It has no vibrations either. Nuclear spins, moments and abundances are from EasySpin's table, after Stone (IAEA INDC(NDS)-0658 and 0650).", "lab_check": "For nuclei other than transition-metal guests' own, the method passed its check against 73 measured couplings of 45 centres: HSE06's median error in a coupling's size was 7%, with 65 within 30%. DD-PBE0's was 7%, r²SCAN's 10% and PBEsol's 19%. HSE06's median error in 16 measured quadrupole couplings' sizes was 8%, and 58 of 71 centres had the point group of their source's model. Signs weren't checked, and many of the measured values were read from abstracts or from others' tables. Another 8 measured centres have no finished calculation.", "known_error": "In tests in HSE06 on a few centres, the largest coupling of the atom with the most spin changed by up to 7% in a cell twice as large (5 centres, in SiC, AlN, Si₃N₄ and HfO₂), by up to 3% with a higher cutoff and finer grids (9 centres), and by under 1% when relaxed further (10). In the first two of those tests, weaker couplings changed by up to 11% and 6%. All of those were at the Γ point. For five more centres in smaller cells of InGaZnO₄, In₂O₃ and ZnO, three of them at a mean-value point, the higher cutoff and finer grids changed none by over 4%. In narrower gaps the spin reaches further, and the errors are larger: for Se⁺ in Si, in PBEsol, 512 sites on a mesh changed the nearest Si's coupling by about 20%, and a weaker one by over a factor of two. Each PAW file was tested on a few small radicals or free ions, against all-electron X2C in PySCF in the same functional, with the coupling's operator by our own code. Each isotope below has VASP's error in a for the worst test with s-like spin, and for the worst with pure p or d spin, whose a comes from polarisation alone, where there was such a test. Those errors are percentages of the all-electron HSE06 value, and a positive one lies on the side away from zero. With p or d spin, much of r²SCAN's and PBEsol's difference from HSE06 in a is this error in the core's treatment, so b and the atoms' spins compare the functionals more fairly. The field gradients weren't tested in that way. Quadrupole couplings of B, Zn, Ga, Ge and In may be somewhat off. Searching 61 defects again, with three times the random moves, found a lower state at 7 of their 183 stable charges (4%).", "definitions": "Couplings are for H = S·A·I, with the state's whole spin S, and include the sign of the isotope's magnetic moment. The isotropic part a is the contact term. The axial part b is half of the dipolar principal value of largest size, so an axial tensor has a + 2b along its axis and a − b across it. At g = 2, 28.0 MHz splits a line by 1 mT. Vzz is the electric field gradient's principal value of largest size, and η is |Vxx − Vyy|/|Vzz|. In the methods other than HSE06, b and Vzz are from the principal values whose axes lie nearest to HSE06's. An atom's spin is the net spin, in electrons, of all the space that is nearer to it than to any other atom, so a vacancy's is shared among its neighbours. The parts by angular momentum are those within its PAW sphere, which misses much of a diffuse orbital and can take in some of a neighbour's. Places are in Å from the defect's middle. They and the axes are in the Cartesian frame of the primitive cell below. A small v is a vacancy.", "notes": ["A small a of Zr is rough, and wasn't used in finding the point group. The couplings were calculated with VASP's fine grid doubled. "], "structure_in_HSE06": {"in_words": "One C lies 0.60 Å from a 4-fold site of O, with 1 N at 1.43 Å, 2 Zr at 2.19 to 2.20 Å, 2 Hf at 2.38 to 2.60 Å and 4 O at 2.61 to 2.82 Å. One N lies 0.54 Å from a 4-fold site of O, with 1 C at 1.43 Å, 2 Zr at 2.15 to 2.17 Å, 2 Hf at 2.41 to 2.56 Å and 2 O at 2.72 to 2.73 Å. Those two atoms are 1.43 Å apart.", "atoms_as_element_x_y_z_spin": ["C 0.07 0.04 -0.71 0.54", "N -0.07 -0.04 0.71 0.16", "Zr -1.72 1.10 -0.06 -0.01", "Zr 1.33 -1.57 0.11 0.01", "Hf 1.43 0.94 -2.45 0.06", "Hf -1.21 -1.36 2.39 0.02", "Hf 1.48 1.01 2.45 0.02", "Hf -1.19 -1.45 -2.43 0.05", "O -0.62 -2.48 -0.75 0.03", "O 0.54 -2.42 1.88 0.01", "O 2.58 -0.38 1.28 0.00", "O 1.99 1.99 -0.72 0.03", "O 2.77 -0.40 -1.29 0.01", "O -2.65 -0.39 -1.32 0.02", "O -2.83 -0.37 1.24 0.00", "O -0.74 2.78 -0.71 0.01", "O 0.03 -0.02 3.57 0.00", "O -0.16 -0.05 -3.64 0.00"]}, "spin_on_all_atoms_by_element": {"HSE06": {"C": 0.54, "Hf": 0.16, "N": 0.16, "O": 0.14, "Zr": 0.01}, "DD-PBE0": {"C": 0.53, "Hf": 0.16, "N": 0.16, "O": 0.14, "Zr": 0.01}, "r²SCAN": {"C": 0.54, "Hf": 0.16, "N": 0.15, "O": 0.14, "Zr": 0.01}, "PBEsol": {"C": 0.48, "Hf": 0.17, "N": 0.17, "O": 0.17, "Zr": 0.03}}, "isotopes": {"¹³C": {"I": "1/2", "γ/2π_MHz/T": 10.708, "natural_abundance_percent": 1.07, "tests_on_radicals": {"with s-like spin": {"all_electron_a_in_HSE06_MHz": 288, "VASP's_error_percent": {"HSE06": 1, "r²SCAN": 9, "PBEsol": 5}}, "with pure p spin": {"all_electron_a_in_HSE06_MHz": 83.2, "VASP's_error_percent": {"HSE06": 5, "r²SCAN": 40, "PBEsol": 19}}, "VASP's_error_in_b_in_HSE06_percent": 3}}, "¹⁴N": {"I": "1", "γ/2π_MHz/T": 3.078, "Q_barn": 0.02044, "natural_abundance_percent": 99.632, "tests_on_radicals": {"with s-like spin": {"all_electron_a_in_HSE06_MHz": 127, "VASP's_error_percent": {"HSE06": 2, "r²SCAN": 13, "PBEsol": 5}}, "with pure p spin": {"all_electron_a_in_HSE06_MHz": 26.2, "VASP's_error_percent": {"HSE06": 6, "r²SCAN": 67, "PBEsol": 22}}, "VASP's_error_in_b_in_HSE06_percent": 3}}, "¹⁷⁷Hf": {"I": "7/2", "γ/2π_MHz/T": 1.728, "Q_barn": 3.37, "natural_abundance_percent": 18.6, "tests_on_radicals": {"with pure d spin": "none", "with s-like spin": {"all_electron_a_in_HSE06_MHz": 511, "VASP's_error_percent": {"HSE06": 10, "r²SCAN": 10, "PBEsol": 12}}, "VASP's_error_in_b_in_HSE06_percent": -7}}, "¹⁷O": {"I": "5/2", "γ/2π_MHz/T": -5.774, "Q_barn": -0.0256, "natural_abundance_percent": 0.038, "tests_on_radicals": {"with s-like spin": {"all_electron_a_in_HSE06_MHz": -275, "VASP's_error_percent": {"HSE06": 3, "r²SCAN": 15, "PBEsol": 6}}, "with pure p spin": {"all_electron_a_in_HSE06_MHz": -58.8, "VASP's_error_percent": {"HSE06": 5, "r²SCAN": 69, "PBEsol": 19}}, "VASP's_error_in_b_in_HSE06_percent": 2}}, "⁹¹Zr": {"I": "5/2", "γ/2π_MHz/T": -3.975, "Q_barn": -0.176, "natural_abundance_percent": 11.22, "tests_on_radicals": {"with pure d spin": {"all_electron_a_in_HSE06_MHz": 241, "VASP's_error_percent": {"HSE06": 16, "r²SCAN": 58}}, "with s-like spin": {"all_electron_a_in_HSE06_MHz": -255, "VASP's_error_percent": {"HSE06": -12, "r²SCAN": -9, "PBEsol": -10}}, "VASP's_error_in_b_in_HSE06_percent": 0}}}, "about_the_shells": "No symmetry was imposed on the runs. The approximate point group has those of the crystal's operations that keep the nearby atoms within 0.07 Å (0.2 Å in a flexible network, if its bonds match), and the main spins and their couplings within 15%, in HSE06 or on a mesh if one was run. Spins and tensors are averaged over it, since the supercell and its k-point often have less symmetry than the defect. Where they split like nuclei by more than that, the group found is too low. A shell is the nuclei of one element that lie about as far from the defect's middle and whose principal values match within about 5% of the largest, by symmetry or by chance. Its values are their mean, and its place, neighbours and axis are those of one of them. Only the defect's own atoms, those with the most spin and the most strongly coupled are given, and none that lies nearly as close to the defect's image in the next cell. The values are for one frozen structure, whose spin can be gathered on fewer atoms than ESR finds. A real centre that hops or tunnels between like distortions shows their average, and one on another of the host's sites may differ.", "approximate_point_group": "C1", "shells": [{"nucleus": "¹³C", "count": 1, "role": "the defect's own and the one with the most spin in HSE06", "place_Å": "0.07 0.04 -0.71", "neighbours": "1 N at 1.43 Å, 2 Zr at 2.19 to 2.20 Å and 2 Hf at 2.38 to 2.60 Å", "spin_on_each_atom": {"HSE06": 0.537, "DD-PBE0": 0.529, "r²SCAN": 0.536, "PBEsol": 0.476}, "spin_in_its_sphere_in_HSE06": {"s": 0.015, "p": 0.269}, "isotropic_a_MHz": {"HSE06": 42.3, "DD-PBE0": 39.6, "r²SCAN": 87.9, "PBEsol": 33.3}, "core's_part_of_a_in_HSE06_MHz": -57.6, "axial_b_MHz": {"HSE06": 49.9, "DD-PBE0": 49.3, "r²SCAN": 52.2, "PBEsol": 43.6}, "principal_values_in_HSE06_MHz": [142, -8.88, -6.26], "axis_of_b_in_HSE06": "0.66 0.74 0.06"}, {"nucleus": "¹⁴N", "count": 1, "role": "the defect's own", "place_Å": "-0.07 -0.04 0.71", "from_the_nearest_atom_with_the_most_spin_Å": 1.43, "neighbours": "1 C at 1.43 Å, 2 Zr at 2.15 to 2.17 Å and 2 Hf at 2.41 to 2.56 Å", "spin_on_each_atom": {"HSE06": 0.163, "DD-PBE0": 0.164, "r²SCAN": 0.154, "PBEsol": 0.165}, "spin_in_its_sphere_in_HSE06": {"s": 0.003, "p": 0.092}, "isotropic_a_MHz": {"HSE06": 3.13, "DD-PBE0": 2.73, "r²SCAN": 8.6, "PBEsol": 1.44}, "core's_part_of_a_in_HSE06_MHz": -7.48, "axial_b_MHz": {"HSE06": 7.98, "DD-PBE0": 7.97, "r²SCAN": 7.38, "PBEsol": 7.6}, "principal_values_in_HSE06_MHz": [19.1, -4.92, -4.78], "axis_of_b_in_HSE06": "0.64 0.74 0.20", "quadrupole_coupling_eQVzz/h_MHz": {"HSE06": -2.55, "DD-PBE0": -2.55, "r²SCAN": -2.58, "PBEsol": -2.51}, "η_in_HSE06": 0.9}, {"nucleus": "¹⁷⁷Hf", "count": 1, "place_Å": "1.43 0.94 -2.45", "from_the_nearest_atom_with_the_most_spin_Å": 2.38, "neighbours": "6 O at 2.07 to 2.22 Å and 1 C at 2.38 Å", "spin_on_each_atom": {"HSE06": 0.058, "DD-PBE0": 0.058, "r²SCAN": 0.057, "PBEsol": 0.061}, "spin_in_its_sphere_in_HSE06": {"s": 0.002, "p": 0.003, "d": 0.045}, "isotropic_a_MHz": {"HSE06": 65.7, "DD-PBE0": 65.4, "r²SCAN": 58.4, "PBEsol": 61.2}, "axial_b_MHz": {"HSE06": 5.35, "DD-PBE0": 5.37, "r²SCAN": 4.78, "PBEsol": 5.13}, "principal_values_in_HSE06_MHz": [76.4, 61.3, 59.4], "axis_of_b_in_HSE06": "-0.67 -0.16 0.72"}, {"nucleus": "¹⁷⁷Hf", "count": 1, "place_Å": "-1.19 -1.45 -2.43", "from_the_nearest_atom_with_the_most_spin_Å": 2.6, "neighbours": "6 O at 2.03 to 2.39 Å and 1 C at 2.60 Å", "spin_on_each_atom": {"HSE06": 0.048, "DD-PBE0": 0.048, "r²SCAN": 0.047, "PBEsol": 0.048}, "spin_in_its_sphere_in_HSE06": {"s": 0.001, "p": 0.003, "d": 0.03}, "isotropic_a_MHz": {"HSE06": 33.7, "DD-PBE0": 33.1, "r²SCAN": 30.8, "PBEsol": 29.8}, "axial_b_MHz": {"HSE06": 6.19, "DD-PBE0": 6.2, "r²SCAN": 5.87, "PBEsol": 5.86}, "principal_values_in_HSE06_MHz": [46.1, 28.2, 26.8], "axis_of_b_in_HSE06": "0.53 0.69 0.49"}, {"nucleus": "¹⁷⁷Hf", "count": 1, "place_Å": "-1.21 -1.36 2.39", "from_the_nearest_atom_with_the_most_spin_Å": 3.63, "neighbours": "6 O at 2.02 to 2.22 Å and 1 N at 2.41 Å", "spin_on_each_atom": {"HSE06": 0.024, "DD-PBE0": 0.024, "r²SCAN": 0.025, "PBEsol": 0.027}, "spin_in_its_sphere_in_HSE06": {"s": 0.001, "p": 0.001, "d": 0.017}, "isotropic_a_MHz": {"HSE06": 34.2, "DD-PBE0": 34.7, "r²SCAN": 34.2, "PBEsol": 37.3}, "axial_b_MHz": {"HSE06": 2.02, "DD-PBE0": 2.07, "r²SCAN": 1.84, "PBEsol": 2.19}, "principal_values_in_HSE06_MHz": [38.3, 32.8, 31.6], "axis_of_b_in_HSE06": "-0.27 -0.37 0.89"}, {"nucleus": "¹⁷⁷Hf", "count": 1, "place_Å": "1.48 1.01 2.45", "from_the_nearest_atom_with_the_most_spin_Å": 3.6, "neighbours": "6 O at 2.02 to 2.26 Å and 1 N at 2.56 Å", "spin_on_each_atom": {"HSE06": 0.022, "DD-PBE0": 0.023, "r²SCAN": 0.023, "PBEsol": 0.025}, "spin_in_its_sphere_in_HSE06": {"s": 0.001, "p": 0.002, "d": 0.014}, "isotropic_a_MHz": {"HSE06": 29.1, "DD-PBE0": 29.4, "r²SCAN": 29.1, "PBEsol": 30.7}, "axial_b_MHz": {"HSE06": 2.73, "DD-PBE0": 2.79, "r²SCAN": 2.59, "PBEsol": 2.96}, "principal_values_in_HSE06_MHz": [34.6, 26.6, 26.2], "axis_of_b_in_HSE06": "0.56 0.36 0.75"}, {"nucleus": "¹⁷O", "count": 1, "place_Å": "1.99 1.99 -0.72", "from_the_nearest_atom_with_the_most_spin_Å": 2.73, "neighbours": "2 Zr at 2.03 to 2.18 Å and 1 Hf at 2.10 Å", "spin_on_each_atom": {"HSE06": 0.03, "DD-PBE0": 0.03, "r²SCAN": 0.03, "PBEsol": 0.032}, "spin_in_its_sphere_in_HSE06": {"s": 0.001, "p": 0.017}, "isotropic_a_MHz": {"HSE06": -8.76, "DD-PBE0": -8.42, "r²SCAN": -10.7, "PBEsol": -6.34}, "core's_part_of_a_in_HSE06_MHz": 2.99, "axial_b_MHz": {"HSE06": -4.06, "DD-PBE0": -4.07, "r²SCAN": -4.3, "PBEsol": -4.07}, "principal_values_in_HSE06_MHz": [-16.9, -4.73, -4.68], "axis_of_b_in_HSE06": "0.69 0.70 -0.18", "quadrupole_coupling_eQVzz/h_MHz": {"HSE06": 1.53, "DD-PBE0": 1.47, "r²SCAN": 1.36, "PBEsol": 1.14}, "η_in_HSE06": 0.36}, {"nucleus": "⁹¹Zr", "count": 1, "place_Å": "1.34 -1.57 0.11", "from_the_nearest_atom_with_the_most_spin_Å": 2.2, "neighbours": "6 O at 2.01 to 2.77 Å, 1 N at 2.17 Å and 1 C at 2.20 Å", "spin_on_each_atom": {"HSE06": 0.006, "DD-PBE0": 0.007, "r²SCAN": 0.005, "PBEsol": 0.011}, "spin_in_its_sphere_in_HSE06": {"s": -0.001, "d": 0.002}, "isotropic_a_MHz": {"HSE06": 8.66, "DD-PBE0": 8.56, "r²SCAN": 9.82, "PBEsol": 8.18}, "axial_b_MHz": {"HSE06": -0.62, "DD-PBE0": -0.63, "r²SCAN": -0.61, "PBEsol": -0.67}, "principal_values_in_HSE06_MHz": [9.4, 9.16, 7.41], "axis_of_b_in_HSE06": "0.34 -0.01 0.94", "quadrupole_coupling_eQVzz/h_MHz": {"HSE06": 64.5, "DD-PBE0": 64.4, "r²SCAN": 64.6, "PBEsol": 63.5}, "η_in_HSE06": 0.27}], "agreement_between_methods": {"about": "Each is against HSE06. The overlap is 1 − Σ|s − s′|/Σ(|s| + |s′|) over all atoms, and is 1 where their spins are the same. The counts and the mean are over the shells above that have a principal value of 5 MHz or more in HSE06, and the mean is of the changes' sizes, in the principal value whose axis lies nearest to that of HSE06's largest. DD-PBE0 has nearly HSE06's share of exact exchange in this host, so their agreement is little test.", "DD-PBE0": {"overlap_of_the_atoms'_spins": 0.99, "shells_with_the_same_sign_of_a": "8 of 8", "same_strongest_shell": true, "mean_change_in_the_largest_principal_value_percent": 1}, "r²SCAN": {"overlap_of_the_atoms'_spins": 0.99, "shells_with_the_same_sign_of_a": "8 of 8", "same_strongest_shell": true, "mean_change_in_the_largest_principal_value_percent": 13}, "PBEsol": {"overlap_of_the_atoms'_spins": 0.94, "shells_with_the_same_sign_of_a": "8 of 8", "same_strongest_shell": true, "mean_change_in_the_largest_principal_value_percent": 9}}, "host_crystal": {"space_group": "Pc", "primitive_cell_Å": ["0.0000 5.0511 0.0000", "-0.0077 0.0000 5.0781", "5.2654 0.0000 -0.0080"], "supercell_matrix": [[-2, 1, -1], [1, -2, -1], [-1, -2, 1]], "nearest_image_Å": 12.5}, "run_times": ["a rough start in PBEsol or PBEsol+U, an HSE06 relaxation, and the couplings in HSE06 and then in the three other methods, in VASP (144 atoms): 11,292 s on 16 vCPUs (Intel Xeon)."]}